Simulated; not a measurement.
{"formula": "FeP4", "space_group": "P2_1/c", "property": "relaxed structure and formation energy", "method": {"name": "r²SCAN", "program": "dft", "known_error": "On compounds other than oxides and halides in our tests, it missed measured formation enthalpies by 0.06 eV per atom and volumes by 1.6% on average. Its competing phases and elements may have used any of our builds. Put on one zero, their energies agreed within 0.13 meV per atom in nine of ten, but about one magnetic run in fifty ended in another state."}, "notes": ["A learned potential took the relaxation's first steps, and DFT finished it. No distortion of lower symmetry was looked for, except any that an order of spins or orbitals brings, so the crystal may be unstable against one.", "The hull is built from a list of measured and predicted phases of these elements, in the same method. Most of those were relaxed by a learned potential and then loosely by DFT, which in a few left the potential's cell as it was.", "In our tests the cohesive energies of 22 transition metals missed by 0.4 eV per atom on average, and a compound carries its elements' errors in proportion.", "A label such as Fe1 counts that element's sites, in the structure's order.", "A real form can lie above another if it is made at high pressure or temperature. DFT can also misrank two forms, as r²SCAN puts rutile above anatase, and hcp Co above bcc.", "r²SCAN puts the magnetic metals Cr, Fe and Co too low in energy beside many of their compounds, so one that has been made can seem unstable, most of all where that element is among its competing phases. In our tests, the formation energies of CoSb, Co₂P, Zr₂Co, HfCo₂, FeGe, FeSi and Cr₃Si lay about 0.1 to 0.2 eV per atom above measured ones, but those of Pt's alloys with Cr or Fe (CrPt₃, FePt, FePt₃ and Fe₃Pt) lay about as far below.", "The gap in r²SCAN is typically 20 to 30% too narrow, by our tests."], "structure": {"cell": {"a": 4.615, "b": 13.641, "c": 6.997, "beta": 101.57}, "sites": [["Fe", "2a", 0, 0, 0], ["Fe", "4e", 0.1426, 0.1695, 0.3812], ["P", "4e", 0.0725, 0.7249, 0.8644], ["P", "4e", 0.1961, 0.5535, 0.2506], ["P", "4e", 0.2636, 0.6129, 0.6953], ["P", "4e", 0.3455, 0.1072, 0.1465], ["P", "4e", 0.3686, 0.056, 0.5706], ["P", "4e", 0.4927, 0.2195, 0.9686]], "relaxed_in": "r²SCAN", "before_relaxation": {"source": "a calculated one from the Materials Project", "space_group": "P2_1/c", "cell": {"a": 4.608, "b": 13.618, "c": 6.985, "beta": 101.53}, "sites": [["Fe", "2a", 0, 0, 0], ["Fe", "4e", 0.1422, 0.1695, 0.3813], ["P", "4e", 0.0733, 0.7249, 0.8643], ["P", "4e", 0.1967, 0.5535, 0.2505], ["P", "4e", 0.264, 0.613, 0.6954], ["P", "4e", 0.3458, 0.1073, 0.1465], ["P", "4e", 0.3687, 0.0559, 0.5707], ["P", "4e", 0.4926, 0.2193, 0.9687]]}}, "values": {"formation_energy_eV_per_atom": -0.348, "energy_above_hull_meV_per_atom": 6, "cohesive_energy_eV_per_atom": 3.99, "band_gap_eV": 1.23, "gap_is_direct": false, "least_direct_gap_eV": 1.26, "density_g_per_cm3": 4.15, "volume_Å3_per_atom": 14.38, "magnetic_order": "none", "dimensions_of_bonding": 3, "is_polar": false, "nearest_neighbours_Å": {"Fe–P": 2.16, "P–P": 2.17}, "neighbours": {"Fe1 and Fe2": "6 P at 2.16 to 2.33 Å [FeP₆ octahedron, angles 78 to 102°]", "P1, P2 and P4": "2 P at 2.17 to 2.24 Å and 2 Fe at 2.22 to 2.33 Å", "P3, P5 and P6": "3 P at 2.17 to 2.29 Å and 1 Fe at 2.16 to 2.25 Å"}, "shortest_distances_of_other_pairs_Å": {"Fe–Fe": 3.49}, "lowest_mixture_of_other_formulas": [{"formula": "FeP3", "space_group": "P-1", "share_of_atoms": 0.8, "formation_energy_eV_per_atom": -0.356, "structure_is_by_analogy": true}, {"formula": "P", "share_of_atoms": 0.2}], "energy_above_that_mixture_meV_per_atom": -63}, "measured": ["Measured: band gap 0.32 eV (monoclinic, 300 K, thermal gap, twice the resistivity activation energy, resistivity vs temperature).", "Measured: density 4.133 g/cm³ (monoclinic).", "Measured on FeP4 (C2221): volume 14.13 Å³/atom (diffraction)."], "notes_on_the_results": {"notes": ["Through its 6 P, Fe1 shares edges with 2 Fe. Through its 6 P, Fe2 shares an edge with 1 Fe, and corners with 2 Fe (Fe–P–Fe 126°).", "The formation energy is relative to ferromagnetic bcc Fe and black P (measured enthalpies usually start from red P or else from white P, which lies higher).", "The crystal lies 6 meV per atom above another structure of this formula, a measured one (COD 1539808) in space group C2/c. That structure has a formation energy of −0.353 eV per atom and 14.5 Å³ per atom, and is listed with 20 atoms in its primitive cell. On its own mesh of k-points, that structure's gap is 1.1 eV in r²SCAN.", "The relaxed crystal is itself among the listed phases, one from the Materials Project, and the Materials Project or the COD lists a sample in its space group.", "No moments survive from a start with parallel spins.", "The band gap is indirect, from a point near k = (0.18, 0, −0.43) to a point near k = (0.22, 0, −0.28). At their nearest, the two edges' k-points lie 0.16 Å⁻¹ apart. The least direct gap lies at a point near k = (0.22, 0, −0.32). Here k is in the reciprocal axes of the conventional cell."]}, "run_times": {"relaxation_and_ground_state": ["The learned potential PET-OMat, first guess at the structure, which DFT may not use (30 atoms): 12 s on 4 vCPUs (AMD EPYC).", "r²SCAN single point, 2 runs (30 atoms): 9 s (108 k-points) and 10 s (20 k-points, spin-polarised) on 16 vCPUs (AMD EPYC).", "r²SCAN relaxation (30 atoms, 20 k-points, 6 steps): 10 s on 16 vCPUs (AMD EPYC).", "r²SCAN single point with band energies, 3 runs (30 atoms, 20 k-points): from 9 s (bands at 12 k-points) to 13 s (bands at 65 k-points) on 16 vCPUs (AMD EPYC), summing to 31 s.", "Together these used 17 vCPU-minutes."]}}